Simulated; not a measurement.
{"formula": "SrPbSnBr6", "space_group": "P4_2nm", "property": "orbital make-up of the electronic states", "method": {"name": "r²SCAN+rVV10, with Löwdin's projections of the states", "program": "our DFT code", "known_error": "In our tests on 61 crystals, our DFT code and VASP agreed within 0.05 eV on a centre and 1 point on a share nine times in ten, but another choice of orbitals often changes a share by 10 to 60% of itself, and typically moves a centre by 0.1 eV, or by 0.3 for an early metal's d and 0.7 for a metal's p."}, "notes": ["Our DFT code projects the states on free atoms' orbitals, made orthogonal by Löwdin's method, and our own script averages over energy, so counts and shares are approximate.", "A shell's centre is the mean energy of the middle 80% of its filled states, over all its element's atoms, and its marks are the means around their 10% and 90% points. Its count includes its share of the bonds, so a formally empty shell has one too.", "Energies are from the valence-band top, and states are counted down to −17 eV. A shell may have gaps between its marks, so its centre is a mean and needn't be a level. Weight in a distant band can pull a mark far out, and the centre too.", "The shares of the highest filled and the lowest empty state are means over any states that are degenerate with them. Those within 0.3 eV can differ, since a flatter band nearby can outweigh that state.", "The rest of the states lies in shells that aren't named, such as most elements' outer s, or in no orbital, as between the atoms. Most metals' empty p shells aren't projected on, so their neighbours' counts and shares take in part of that weight.", "The empty d shell of Sr is projected on for the shares, and not for the counts.", "The d shell of Sr is wide enough to take in part of the neighbours' states, so its weight in the filled states can be too high.", "These states are calculated without spin–orbit coupling, which would split Br 4p, Pb 6p and Sn 5p.", "The remaining notes are on the crystal's structure and ground state.", "Without spin–orbit coupling, the gap in r²SCAN+rVV10 of a halide of Tl or Pb is typically about 10% too narrow.", "With spin–orbit coupling a gap in r²SCAN+rVV10 is usually too narrow, so it needn't be nearer the real one than the gap without."], "values": {"filled_shells": {"Pb 6s": {"electrons_per_atom": 2.0, "centre_eV": -6.99, "lower_mark_eV": -8.3, "upper_mark_eV": -1.2}, "Pb 6p": {"electrons_per_atom": 1.3, "centre_eV": null, "lower_mark_eV": null, "upper_mark_eV": -2.3}, "Sn 5s": {"electrons_per_atom": 2.0, "centre_eV": -4.94, "lower_mark_eV": -7.3, "upper_mark_eV": -0.3}, "Sn 5p": {"electrons_per_atom": 1.4, "centre_eV": null, "lower_mark_eV": null, "upper_mark_eV": -2.5}, "Br 4p": {"electrons_per_atom": 5.5, "centre_eV": -2.23, "lower_mark_eV": -3.6, "upper_mark_eV": -1.3}}, "shares_within_0.3_eV_of_the_valence_band_top_percent": {"Br 4p": 66, "Sn 5s": 25, "Pb 6s": 4, "Sr 4d": 2, "Pb 6p": 1, "the rest": 2}, "shares_within_0.3_eV_of_the_conduction_band_bottom_percent": {"Sn 5p": 38, "Pb 6p": 36, "Br 4p": 10, "Sr 4d": 3, "the rest": 13}, "shares_of_the_highest_filled_state_percent": {"Br 4p": 68, "Sn 5s": 22, "Pb 6s": 8, "the rest": 2}, "shares_of_the_lowest_empty_state_percent": {"Sn 5p": 38, "Pb 6p": 37, "Br 4p": 9, "Sr 4d": 3, "the rest": 13}}, "structure": {"cell": {"a": 7.022, "c": 13.648}, "sites": [["Sr", "2a", 0, 0, 0], ["Pb", "2a", 0, 0, 0.3326], ["Sn", "2a", 0, 0, 0.667], ["Br", "4c", 0.1964, 0.1964, 0.5022], ["Br", "4c", 0.197, 0.197, 0.8293], ["Br", "4c", 0.2016, 0.2016, 0.168]], "relaxed_in": "r²SCAN+rVV10", "starting_structure": "a calculated one from the Alexandria database"}, "ground_state": {"method": "r²SCAN+rVV10", "program": "our DFT code", "energy_above_hull_meV_per_atom": 63, "magnetic_order": "none"}, "notes_on_the_results": {"notes": ["Part of Pb 6p lies far down, among the s bands, which pull its lower mark down to −14.5 eV, and can pull its centre too, which comes out at −4.46 eV, so neither is given as a value.", "Part of Sn 5p lies far down, among the s bands, which pull its lower mark down to −14.4 eV, and can pull its centre too, which comes out at −4.44 eV, so neither is given as a value."]}, "run_times": {"this_property": ["Our DFT code, r²SCAN+rVV10 single point with density of states, 2 runs (18 atoms, 48 k-points, 256-point k-mesh for the density of states): 67 to 71 s each on 16 vCPUs (Intel Xeon).", "Of these, the runs added for the analysis of the shells (methods run: r²SCAN+rVV10) used 19 vCPU-minutes.", "Of these, the runs added for the analysis of the band edges (methods run: r²SCAN+rVV10) used 18 vCPU-minutes.", "A calculation may also rest on runs that weren't added for it."]}}